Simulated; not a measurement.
{"formula": "GaAlN2", "space_group": "I-42d", "property": "point defect", "of": {"defect": "Ga on Al's site"}, "method": {"name": "HSE06 supercell at one k-point, with the atoms held where r²SCAN left them after a search in PBEsol, and corrected for its size", "program": "VASP 6.6.1, with our DFT code for the band gap and the permittivities, and pydefect 0.10.1 for the correction", "known_error": "This sort of defect wasn't checked systematically, but donors' levels deeper than 0.1 eV were 0.3 eV from measured ones on average, and anion vacancies' 0.5 eV."}, "notes": ["Charges from +2 to −2 were calculated, in a supercell of 80 atoms whose images lie 9.9 Å apart. There, at one mean-value k-point, away from Γ, VASP relaxed twelve defect structures with PBEsol, and then, with r²SCAN, the best at each charge that the defect held. A relaxation stops, often at its first step in the second functional, once it is predicted to gain under 4 meV more in the first or 8 meV in the second, and that gain is counted. One that runs out of steps may have up to 50 meV left. The size correction (after Kumagai and Oba) uses a static permittivity of 8.9.", "VASP then ran HSE06 on one of the defect's structures and on the perfect cell, with the atoms held. Those are the states that were stable in r²SCAN or might become so, and the hybrid hasn't tested any other charge. The valence-band top is the perfect cell's highest level, moved by r²SCAN's step from its k-point to the true top, and the gap of 4.2 eV is HSE06's by our DFT code.", "An electron that might trap itself beside it wasn't sought. Only the nearest neighbours are listed, so longer bonds may be left out.", "The remaining notes are on the crystal's structure and ground state.", "The gap in r²SCAN is typically 20 to 30% too narrow, by our tests."], "caution": "Some of these results are doubtful; see the notes after them.", "structure": {"cell": {"a": 4.432, "c": 8.871}, "sites": [["Ga", "4a", 0, 0, 0], ["Al", "4b", 0, 0, 0.5], ["N", "8d", 0.2626, 0.25, 0.125]], "relaxed_in": "r²SCAN", "starting_structure": "a calculated one from the Alexandria database"}, "values": {"host_band_gap_eV": 4.23, "stable_charges": [0], "transition_levels": []}, "ground_state": {"method": "r²SCAN", "program": "our DFT code", "energy_above_hull_meV_per_atom": 14, "magnetic_order": "none"}, "notes_on_the_results": {"notes": ["The defect is neutral at every Fermi level, with no level found in the gap. No positive state was found to be stable in the gap. No negative state was found to be stable in the gap.", "Counting from the valence-band top, the study from r²SCAN's energies, in the same gap, has no level in the gap.", "At a charge of 0, it has 4 N at 1.94 Å, where Al had 4 N at 1.89 Å.", "HSE06 often makes so wide a gap too narrow, by a few tenths of an eV or, in the widest, by over 2 eV, so levels may lie further from one edge or both than is given, and one just inside the true gap may be missed.", "The remaining notes are on the crystal's structure and ground state.", "Another structure of this formula, one from the Materials Project in space group P3m1, lies 6 meV per atom below the crystal."]}, "run_times": {"this_property": ["Our DFT code, r²SCAN single point (8 atoms, 5×5×5 k-mesh): 5 s on 4 vCPUs (AMD EPYC).", "Our DFT code, HSE06 single point with band energies (8 atoms, 75 k-points, bands at 1 k-point): 14 s on 16 vCPUs (AMD EPYC).", "Our DFT code, r²SCAN single point with band energies (8 atoms, 245 k-points, bands at 4 k-points): 5 s on 4 vCPUs (AMD EPYC).", "Our DFT code, r²SCAN DFPT Γ-point phonons, permittivity and Born charges with their ground state (8 atoms, 5×5×5 k-mesh, further k-points of its own for the field's response): 22 s on 4 vCPUs (AMD EPYC).", "pydefect, finite-size charge corrections, 13 runs: 2 to 3 s each on 4 vCPUs, summing to 28 s.", "Its runs, timed or not, include those on the perfect crystal, and the semilocal search for the defect's structures."]}}